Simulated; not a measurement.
{"formula": "Cu2ZnGeS4", "space_group": "Pmn2_1", "property": "point defect", "of": {"defect": "Zn on Ge's site"}, "method": {"name": "HSE06 supercell at one k-point, with the atoms held where r²SCAN left them after a search in PBEsol, and corrected for its size", "program": "VASP 6.6.1, with our DFT code for the band gap and the permittivities, and pydefect 0.10.1 for the correction", "known_error": "This sort of defect wasn't checked systematically, but donors' levels deeper than 0.1 eV were 0.3 eV from measured ones on average, and anion vacancies' 0.5 eV."}, "notes": ["Charges from +2 to −2 were calculated, in a supercell of 64 atoms whose images lie 11.6 Å apart. There, at one mean-value k-point, away from Γ, VASP relaxed 13 defect structures with PBEsol, and then, with r²SCAN, the best at each charge that the defect held. A relaxation stops, often at its first step in the second functional, once it is predicted to gain under 4 meV more in the first or 8 meV in the second, and that gain is counted. One that runs out of steps may have up to 50 meV left. The size correction (after Kumagai and Oba) uses a static permittivity of 9.3 to 10.2 by axis.", "Only the nearest neighbours are listed, so longer bonds may be left out.", "The remaining notes are on the crystal's structure and ground state.", "A real form can lie above another if it is made at high pressure or temperature. DFT can also misrank two forms, as r²SCAN puts rutile above anatase, and hcp Co above bcc.", "r²SCAN puts Cu's and Ag's filled d levels too high, so such a compound's gap is typically 0.6 to 1.1 eV too narrow, and can close."], "caution": "Some of these results are doubtful; see the notes after them.", "structure": {"cell": {"a": 7.414, "b": 6.482, "c": 6.17}, "sites": [["Cu", "4b", 0.2492, 0.17, 0], ["Zn", "2a", 0, 0.3437, 0.4924], ["Ge", "2a", 0, 0.6672, 0.9924], ["S", "2a", 0, 0.341, 0.8723], ["S", "2a", 0, 0.678, 0.3571], ["S", "4b", 0.2441, 0.8379, 0.8686]], "relaxed_in": "r²SCAN", "starting_structure": "a calculated one from the Materials Project"}, "values": {"host_band_gap_eV": 1.77, "stable_charges": [0, -1, -2], "transition_levels": [{"charges": "0/-1", "above_valence_band_eV": null, "below_conduction_band_eV": null}, {"charges": "-1/-2", "above_valence_band_eV": null, "below_conduction_band_eV": null}]}, "ground_state": {"method": "r²SCAN", "program": "our DFT code", "energy_above_hull_meV_per_atom": 6, "magnetic_order": "none"}, "notes_on_the_results": {"notes": ["VASP then ran HSE06 on four of the defect's structures and on the perfect cell, with the atoms held. Those are the states that were stable in r²SCAN or might become so, and the hybrid hasn't tested any other charge. The valence-band top is the perfect cell's highest level, moved by r²SCAN's step from its k-point to the true top, and the gap of 1.8 eV is HSE06's by our DFT code.", "A carrier is widely spread in the hybrid. In so small a cell its exchange with itself and the size correction then make its level too deep, so that isn't settled. In our tests such acceptors came out 0.15 to 0.35 eV deeper than measured.", "A charge of +1 isn't counted, since its last carriers are probably the band's own, which only so small a cell holds near the defect.", "As the Fermi level rises through the gap, the defect's charge seems to go from +1 to 0, then −1, then −2. (+1/0) isn't settled, and came out 0.02 eV above the valence-band top and 1.75 eV below the conduction-band bottom. (0/−1) isn't settled, and came out 0.26 eV above the valence-band top and 1.51 eV below the conduction-band bottom. (−1/−2) isn't settled, and came out 0.67 eV above the valence-band top and 1.10 eV below the conduction-band bottom.", "Counting from the valence-band top, the study from r²SCAN's energies, in the same gap, has (0/−1) at 0.12 eV; (−1/−2) at 0.47 eV.", "At a charge of −2, it has 4 S at 2.31 Å, where Ge had 4 S at 2.25 Å. At a charge of −1, with one unpaired electron and 39% of the atoms' spin on four Cu and two S, it has 4 S at 2.31 Å, where Ge had 4 S at 2.25 Å. At a charge of 0, it has 4 S at 2.31 Å, where Ge had 4 S at 2.25 Å. At a charge of +1, with one unpaired electron and 49% of the atoms' spin on six Cu and two S, it has 4 S at 2.31 Å, where Ge had 4 S at 2.25 Å.", "At a charge of +1, 0 and −1 a carrier has a wide orbital, which in so small a cell gains up to 0.11 eV too much by exchange with itself, so it may be bound that much less.", "The remaining notes are on the crystal's structure and ground state.", "The crystal lies 6 meV per atom above another structure of this formula, one from our own calculations in space group I-4."]}, "run_times": {"this_property": ["Our DFT code, r²SCAN single point (16 atoms, 36 k-points): 16 s on 4 vCPUs (AMD EPYC).", "Our DFT code, HSE06 single point with band energies (16 atoms, 54 k-points, bands at 1 k-point): 2.0 min on 16 vCPUs (AMD EPYC).", "Our DFT code, r²SCAN single point with band energies (16 atoms, 64 k-points, bands at 4 k-points): 22 s on 4 vCPUs (AMD EPYC).", "Our DFT code, r²SCAN DFPT Γ-point phonons, permittivity and Born charges with their ground state (16 atoms, 96 k-points, 294-point k-mesh for the density and further k-points of its own for the field's response): 3.4 min on 16 vCPUs (AMD EPYC).", "pydefect, finite-size charge corrections, 15 runs: 2 to 3 s each on 4 vCPUs, summing to 34 s.", "Its runs, timed or not, include those on the perfect crystal, and the semilocal search for the defect's structures."]}}